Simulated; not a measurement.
{"formula": "SrLaAuS3", "space_group": "P2_1/m", "property": "effective masses", "method": {"name": "r²SCAN+rVV10 without spin–orbit coupling or phonons, as the bare bands' conductivity masses, averaged over each edge's carriers at 300 K", "program": "The DFT code and BoltzTraP2 26.3.1"}, "notes": ["A carrier's mass is the harmonic mean over directions.", "The distance to the next band is the least at one k-point, among the states within 0.1 eV of the edge.", "Spin–orbit coupling on its heavy atoms can change the masses markedly."], "caution": "Some of these results are doubtful; see the notes after them.", "values": {"electron_mass_mₑ": 0.41, "electron_masses_by_direction_mₑ": {"along b": 0.27, "at 20° from a": 0.37, "at 9° from [101]": 1.0}, "electron_density_of_states_mass_mₑ": 0.44, "effective_density_of_conduction_states_at_300_K_per_cm3": 7.3e+18, "conduction_bottom_at": "Γ", "distance_to_the_next_conduction_band_eV": 0.81, "hole_mass_mₑ": 0.63, "hole_masses_by_direction_mₑ": {"along b": 0.25, "along a": 1.5, "normal to the ab plane": 15}, "hole_density_of_states_mass_mₑ": 1.3, "effective_density_of_valence_states_at_300_K_per_cm3": 3.5e+19, "valence_top_at": "Γ", "distance_to_the_next_valence_band_eV": 0.66}, "structure": {"cell": {"a": 7.694, "b": 4.092, "c": 9.774, "beta": 103.49}, "sites": [["Sr", "2e", 0.278, 0.25, 0.3054], ["La", "2e", 0.7134, 0.25, 0.1519], ["Au", "2e", 0.1191, 0.25, 0.5868], ["S", "2e", 0.0182, 0.25, 0.814], ["S", "2e", 0.5584, 0.25, 0.8557], ["S", "2e", 0.702, 0.25, 0.4529]], "relaxed_in": "r²SCAN+rVV10", "starting_structure": "a calculated one from the Open Quantum Materials Database"}, "ground_state": {"method": "r²SCAN+rVV10", "program": "dft", "energy_above_hull_meV_per_atom": 120, "magnetic_order": "none"}, "notes_on_the_results": {"notes": ["The gap of these bands, 0.51 eV, is well under HSE06's with spin–orbit coupling, 1.05, so a light band's mass is probably too light.", "The remaining notes are on the crystal's structure and ground state.", "The crystal's relaxation moved far from the starting structure.", "At its size, the gap in r²SCAN+rVV10 is typically 20 to 40% too narrow, by our tests, and can be under half the real one."], "on_the_method": {"known_error": "These bands' gap is far from HSE06's, which our tests don't cover, and a light band's mass can then be off by a factor of two or more."}}, "run_times": {"this_property": ["r²SCAN+rVV10 single point with band energies, 6 runs (12 atoms, 80 k-points): from 11 s (bands at 146 k-points) to 20 s (bands at 320 k-points) on 16 vCPUs (AMD EPYC), summing to 93 s.", "BoltzTraP2, band interpolation and Boltzmann transport (12 atoms, 2 bands, 683 irreducible k-points): 19 s on 4 vCPUs (AMD EPYC).", "Together these used 26 vCPU-minutes."]}}